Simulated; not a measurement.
{"formula": "RbNpSe2", "space_group": "R-3m", "property": "magnetic ground state among collinear orders", "method": {"name": "r²SCAN+rVV10", "program": "dft", "known_error": "On compounds of Ce, Yb and the actinides in our tests, it told rightly whether a magnet has a net moment or is an antiferromagnet in 29 of 41, and gave moments to 30 of 43 that have no magnetic order."}, "notes": ["The moments are spins alone, and a site's is that within a sphere whose radius is about 0.4 of its atom's shortest bond.", "The values with spin–orbit coupling rest on a further run, with no atom moved and the spins started along c. All the others leave it out. A small change in an actinide's spin doesn't show that the coupling matters little.", "A partly filled 5f shell has several states in r²SCAN, and a calculation can end in one that is up to 0.1 eV per atom above the lowest, with another gap and another ranking of the magnetic orders.", "The moments on neptunium are the spins alone, without the orbital moment, which opposes the spin and is usually as large or larger. The real moments on neptunium, and their order, may be quite different, or they may vanish.", "r²SCAN puts the filled 5f levels of neptunium too high and the empty ones too low, so the real gap may be much wider than r²SCAN's.", "The ground state's two gaps alone don't show whether spin–orbit coupling has inverted the bands.", "With spin–orbit coupling a gap in r²SCAN+rVV10 is usually too narrow, unless the bands are inverted, so it needn't be nearer the real one than the gap without."], "caution": "Some of these results are doubtful; see the notes after them.", "values": {"magnetic_order": "ferromagnetic", "kind_of_order_is_decided_in_this_method": false, "net_moment_μB_per_formula_unit": 4.0, "magnetisation_T": 0.36, "site_moments_μB": {"Np": 3.76, "Se": -0.04}, "with_spin_orbit": {"sizes_of_spin_moments_μB": {"Np": 3.62}, "net_spin_moment_μB_per_formula_unit": 3.88}, "without_it_on_the_same_k_points": {"sizes_of_spin_moments_μB": {"Np": 3.76}, "net_spin_moment_μB_per_formula_unit": 4.0}, "list_of_orders_from_another_structure_or_filling": [{"order": "parallel spins", "energy_meV_per_magnetic_atom": 0}, {"order": "spins opposed in none of the Np–Np pairs at 4.33 Å and all at 8.29 Å", "energy_meV_per_magnetic_atom": 0.1}, {"order": "spins opposed in 2/3 of the Np–Np pairs at 4.33 Å and 2/3 at 8.29 Å", "energy_meV_per_magnetic_atom": 7.6}, {"order": "spins opposed in 2/3 of the Np–Np pairs at 4.33 Å and 1/3 at 8.29 Å", "energy_meV_per_magnetic_atom": 8.7}]}, "structure": {"cell": {"a": 4.328, "c": 23.714}, "sites": [["Rb", "3a", 0, 0, 0], ["Np", "3b", 0, 0, 0.5], ["Se", "6c", 0, 0, 0.234]], "relaxed_in": "r²SCAN+rVV10", "starting_structure": "a calculated one from the Alexandria database"}, "ground_state": {"method": "r²SCAN+rVV10", "program": "dft", "energy_above_hull_meV_per_atom": 0}, "notes_on_the_results": {"notes": ["By their coarse meshes of k-points, the list's energies can be several meV off.", "The runs in the list of orders had another structure, spin state or filling of the orbitals than the ground state, so their energies don't measure the coupling of its spins.", "The magnetic order is undecided, since the lowest states are too close to rank with confidence. One of them has opposed spins and no net moment, and the values are for another.", "This is the lowest state found from 13 collinear starts. The list's distances and energies, per Np, are from rougher runs with fewer k-points, on one structure close to the final one. With the two compared states relaxed and with the full k-points, the best other state lies 0.1 meV per Np higher. In the rougher runs, an opposed order at +0.1 meV per Np has a gap in r²SCAN+rVV10 that is 0.17 eV wider than parallel spins'.", "Parallel spins gain 411 meV per Np on leaving the crystal's symmetry, under which the electrons share a degenerate level's orbitals equally. That comes from filling some of those orbitals rather than others, together with the distortion, and mostly from the filling if the atoms hardly move.", "Spin–orbit coupling, which the search of orders leaves out, splits an f shell's levels by itself, so the real crystal may gain nothing by distorting.", "A distortion to a lower symmetry strains the crystal by up to 0.2%, which is averaged out in the structure that is given."]}}